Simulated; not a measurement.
{"formula": "Mn2TiO6", "space_group": "C2/m", "property": "orbital make-up of the electronic states", "method": {"name": "r²SCAN+U+rVV10 (U = 1.7 eV on Mn and 1.4 eV on Ti), with Löwdin's projections of the states", "program": "our DFT code", "known_error": "In our tests on eleven compounds of Cr to Ni, VASP's U, which acts on other orbitals than our DFT code's, gave the d states 1 to 9 points more of the valence edge, in one made the lowest empty state another band's, and moved the d states' centre up by up to 0.4 eV and the anion's p down by up to 0.6 in the five where those were compared, while another choice of orbitals often changes a share by 10 to 60% of itself."}, "notes": ["Our DFT code projects the states on free atoms' orbitals, made orthogonal by Löwdin's method, and our own script averages over energy, so counts and shares are approximate.", "A shell's centre is the mean energy of the middle 80% of its filled states, over all its element's atoms, and its marks are the means around their 10% and 90% points. Its count includes its share of the bonds, so a formally empty shell has one too.", "What a shell has below the lowest energy that is counted, as in the 2s bands of N, O and F, is left out, so its count can be short.", "Energies are from the valence-band top, and states are counted down to −12 eV. A shell may have gaps between its marks, so its centre is a mean and needn't be a level. Weight in a distant band can pull a mark far out, and the centre too.", "The U lowers the filled states of the shell that it acts on and raises the empty ones, so these figures depend on its size.", "The shares of the highest filled and the lowest empty state are means over any states that are degenerate with them. Those within 0.3 eV can differ, since a flatter band nearby can outweigh that state.", "The rest of the states lies in shells that aren't named, such as most elements' outer s, or in no orbital, as between the atoms. Most metals' empty p shells aren't projected on, so their neighbours' counts and shares take in part of that weight.", "The remaining notes are on the crystal's structure and ground state.", "In our tests on oxides, the gap in r²SCAN with a U missed measured ones by 0.5 eV on average, and was about as often too wide as too narrow.", "r²SCAN+U+rVV10 can choose the wrong magnetic order, or give one to a crystal that really has none."], "caution": "The crystal's structure or ground state is in some doubt; see the notes after the results.", "values": {"filled_shells": {"Mn 3d": {"electrons_per_atom": 4.8, "centre_eV": -3.75, "lower_mark_eV": -5.8, "upper_mark_eV": -1.2}, "Ti 3d": {"electrons_per_atom": 1.9, "centre_eV": -3.4, "lower_mark_eV": -5.0, "upper_mark_eV": -1.5}, "O 2p": {"electrons_per_atom": 4.8, "centre_eV": -2.66, "lower_mark_eV": -4.9, "upper_mark_eV": -0.6}}, "shares_within_0.3_eV_of_the_valence_band_top_percent": {"O 2p": 90, "Mn 3d": 7, "Ti 3d": 1, "the rest": 2}, "shares_within_0.3_eV_of_the_conduction_band_bottom_percent": {"Mn 3d": 47, "O 2p": 34, "Ti 3d": 12, "the rest": 6}, "shares_of_the_highest_filled_state_percent": {"O 2p": 93, "Mn 3d": 5, "Ti 3d": 1, "the rest": 2}, "shares_of_the_lowest_empty_state_percent": {"Mn 3d": 52, "O 2p": 30, "Ti 3d": 10, "the rest": 8}}, "structure": {"cell": {"a": 12.146, "b": 2.91, "c": 5.54, "beta": 99.06}, "sites": [["Mn", "4i", 0.3321, 0, 0.6638], ["Ti", "2a", 0, 0, 0], ["O", "4i", 0.1629, 0, 0.1111], ["O", "4i", 0.1751, 0, 0.5639], ["O", "4i", 0.4897, 0, 0.7636]], "relaxed_in": "r²SCAN+U+rVV10 (U = 1.7 eV on Mn and 1.4 eV on Ti)", "starting_structure": "a calculated one from the Alexandria database"}, "ground_state": {"method": "r²SCAN+U+rVV10", "program": "our DFT code", "energy_above_hull_meV_per_atom": 128, "magnetic_order": "antiferromagnetic"}, "notes_on_the_results": {"notes": ["The remaining notes are on the crystal's structure and ground state.", "Another structure of this formula, one from OQMD in space group P-31m, lies 103 meV per atom below the crystal."]}, "run_times": {"this_property": ["Our DFT code, r²SCAN+U+rVV10 single point with density of states (18 atoms, 135 k-points, 950-point k-mesh for the density of states, spin-polarised): 40 s on 16 vCPUs (AMD EPYC)."]}}